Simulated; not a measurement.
{"formula": "Bi4MgTe7", "space_group": "P-3m1", "property": "electric field gradients and quadrupole couplings", "method": {"name": "r²SCAN+rVV10", "program": "dft", "known_error": "In our tests on 74 crystals, 83 quadrupole couplings of various elements lay typically 10% from the measured ones, and within 25% four times in five, though small ones can be far off."}, "notes": ["The gradients are for atoms at rest. Vzz is the tensor's principal value of largest size. A coupling is the size of eQVzz/h, for the isotope's tabulated quadrupole moment Q (Stone, IAEA, INDC(NDS)-0833, 2021, and for Bi arXiv:2503.19488). A site's number counts its element's sites in the structure's order. The gradients are calculated with harder PAW data than usual, which can change the gradients at elements other than Bi by about a tenth.", "Spin–orbit coupling is left out, which can move the gradients at and beside Bi and Te. In our tests it moved some heavy elements' by next to nothing, and Bi's in Bi₂Se₃ by over half.", "The remaining notes are on the crystal's structure and ground state.", "The ground state's two gaps alone don't show whether spin–orbit coupling has inverted the bands.", "Without spin–orbit coupling, the gap in r²SCAN+rVV10 of a compound of Pb, Bi or Po can be far wider than the real one, as it is in PbTe and Bi₂Te₃.", "With spin–orbit coupling a gap in r²SCAN+rVV10 is usually too narrow, unless the bands are inverted, so it needn't be nearer the real one than the gap without."], "structure": {"cell": {"a": 4.366, "c": 24.413}, "sites": [["Bi", "2d", "1/3", "2/3", 0.152], ["Bi", "2d", "1/3", "2/3", 0.416], ["Mg", "1a", 0, 0, 0], ["Te", "1b", 0, 0, 0.5], ["Te", "2c", 0, 0, 0.2219], ["Te", "2d", "1/3", "2/3", 0.6547], ["Te", "2d", "1/3", "2/3", 0.9342]], "relaxed_in": "r²SCAN+rVV10", "starting_structure": "a calculated one, made by putting other elements into a structure from the Materials Project or the Crystallography Open Database and relaxing it with the learned potential PET-OMat"}, "values": {"sites": {"Bi1": {"Vzz_1e21_V_per_m2": 2.82, "asymmetry": 0.0, "Vzz_axis": "along c", "isotope": "209Bi", "quadrupole_coupling_size_MHz": 28.8, "highest_NQR_line_MHz": 4.79}, "Bi2": {"Vzz_1e21_V_per_m2": 3.62, "asymmetry": 0.0, "Vzz_axis": "along c", "isotope": "209Bi", "quadrupole_coupling_size_MHz": 37.0, "highest_NQR_line_MHz": 6.16}, "Mg": {"Vzz_1e21_V_per_m2": 0.135, "asymmetry": 0.0, "isotope": "25Mg", "quadrupole_coupling_size_MHz": 0.651, "highest_NQR_line_MHz": 0.195}, "Te1": {"Vzz_1e21_V_per_m2": 11.6, "asymmetry": 0.0}, "Te2": {"Vzz_1e21_V_per_m2": -4.65, "asymmetry": 0.0}, "Te3": {"Vzz_1e21_V_per_m2": -3.59, "asymmetry": 0.0}, "Te4": {"Vzz_1e21_V_per_m2": 6.56, "asymmetry": 0.0}}}, "ground_state": {"method": "r²SCAN+rVV10", "program": "dft", "energy_above_hull_meV_per_atom": 4, "magnetic_order": "none"}, "notes_on_the_results": {"notes": ["By Löwdin's projections, Bi1's p orbital along the axis of Vzz holds 0.85 electrons, and the two across it 0.86 each on average; Bi2's p orbital along the axis of Vzz holds 0.86 electrons, and the two across it 0.88 each on average. These counts move charge from anions to cations, so they compare only between sites with like neighbours, and to about 0.03 electron. In our tests an imbalance of under 0.2 electron followed the gradient poorly."]}, "run_times": {"this_property": ["r²SCAN+rVV10 single point with electric field gradients (12 atoms, 144 k-points, 800 eV cutoff): 77 s on 4 vCPUs (AMD EPYC).", "r²SCAN+rVV10 single point (12 atoms, 144 k-points): 42 s on 4 vCPUs (AMD EPYC).", "Together these used 7.9 vCPU-minutes."]}}